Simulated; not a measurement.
{"formula": "Co3As", "space_group": "Cmcm", "property": "magnetic ground state among collinear orders", "method": {"name": "r²SCAN", "program": "dft", "known_error": "On metals of V to Ni other than oxides and halides in our tests, it told rightly whether a magnet has a net moment or is an antiferromagnet in 82 of 96, made strong magnets' net moments 14% too large on average, and gave moments to 13 of 22 that have no magnetic order. Its competing phases and elements may have used any of our builds. Put on one zero, their energies agreed within 0.13 meV per atom in nine of ten, but about one magnetic run in fifty ended in another state."}, "notes": ["The moments are spins alone, and a site's is that within a sphere whose radius is about 0.4 of its atom's shortest bond.", "A label such as Co1 counts that element's sites, in the structure's order.", "Moments that are too large can reverse the polarisation's sign, as they do in iron.", "r²SCAN puts the magnetic metals Cr, Fe and Co too low in energy beside many of their compounds, so one that has been made can seem unstable, most of all where that element is among its competing phases.", "In our tests r²SCAN made most magnetic metals' net moments too large, a few by over half. A weak moment can be several times too large, and even a large one may not be real."], "caution": "Some of these results are doubtful; see the notes after them.", "values": {"magnetic_order": "ferromagnetic", "kind_of_order_is_decided_in_this_method": true, "net_moment_μB_per_formula_unit": 4.68, "magnetisation_T": 1.13, "site_moments_μB": {"Co1": 1.64, "Co2": 1.76, "Co3": 1.57}, "spin_polarisation_at_fermi_level_percent": -27, "list_of_orders": [{"order": "parallel spins", "energy_meV_per_magnetic_atom": 0}, {"order": "spins opposed in none of the Co2–Co2 pairs at 2.41 Å, none of the Co1–Co3 pairs at 2.67 Å and all of the Co3–Co3 pairs at 3.19 Å", "energy_meV_per_magnetic_atom": 37}, {"order": "spins opposed in none of the Co2–Co2 pairs at 2.41 Å, all of the Co1–Co3 pairs at 2.67 Å and none of the Co3–Co3 pairs at 3.19 Å", "energy_meV_per_magnetic_atom": 59}, {"order": "spins opposed in all of the Co2–Co2 pairs at 2.41 Å, half of the Co1–Co3 pairs at 2.67 Å and half of the Co3–Co3 pairs at 3.19 Å", "energy_meV_per_magnetic_atom": 134}]}, "structure": {"cell": {"a": 3.562, "b": 15.237, "c": 3.547}, "sites": [["Co", "4c", 0, 0.0544, 0.25], ["Co", "4c", 0, 0.4467, 0.25], ["Co", "4c", 0, 0.6852, 0.25], ["As", "4c", 0, 0.8378, 0.25]], "relaxed_in": "r²SCAN", "starting_structure": "a guess, made by putting other elements into another crystal's structure, and relaxing or resizing it with learned potentials"}, "ground_state": {"method": "r²SCAN", "program": "dft", "energy_above_hull_meV_per_atom": 137}, "notes_on_the_results": {"notes": ["By their coarse meshes of k-points, the list's energies can be several meV off.", "The polarisation is averaged over about 0.1 eV, and is negative since it favours the minority spin.", "This is the lowest state found from 34 collinear starts. The list's distances and energies, per Co, are from rougher runs with fewer k-points, on the structure relaxed from parallel spins. With the two compared states relaxed and with the full k-points, the best other state lies 36 meV per Co higher. The list leaves out further states, from +60 up."]}}